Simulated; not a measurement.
{"formula": "BaAgZnF7", "space_group": "P2_1/c", "property": "orbital make-up of the electronic states", "method": {"name": "r²SCAN, with Löwdin's projections of the states", "program": "our DFT code", "known_error": "In our tests on 61 crystals, our DFT code and VASP agreed within 0.05 eV on a centre and 1 point on a share nine times in ten, but another choice of orbitals often changes a share by 10 to 60% of itself, and typically moves a centre by 0.1 eV, or by 0.3 for an early metal's d and 0.7 for a metal's p."}, "notes": ["Our DFT code projects the states on free atoms' orbitals, made orthogonal by Löwdin's method, and our own script averages over energy, so counts and shares are approximate.", "A shell's centre is the mean energy of the middle 80% of its filled states, over all its element's atoms, and its marks are the means around their 10% and 90% points. Its count includes its share of the bonds, so a formally empty shell has one too.", "What a shell has below the lowest energy that is counted, as in the 2s bands of N, O and F, is left out, so its count can be short.", "In our tests against measurement (in arXiv:1505.05245 and arXiv:2007.11150), r²SCAN put the d states of Zn and Cd 1.6 to 3.2 eV too high.", "Energies are from the valence-band top, and states are counted down to −12 eV, or −17 for Ba 5p and Zn 3d. A shell may have gaps between its marks, so its centre is a mean and needn't be a level. Weight in a distant band can pull a mark far out, and the centre too.", "The shares of the highest filled and the lowest empty state are means over any states that are degenerate with them. Those within 0.3 eV can differ, since a flatter band nearby can outweigh that state.", "The rest of the states lies in shells that aren't named, such as most elements' outer s, or in no orbital, as between the atoms. Most metals' empty p shells aren't projected on, so their neighbours' counts and shares take in part of that weight.", "The empty d shell of Ba is projected on for the shares, and not for the counts.", "The d shell of Ba is wide enough to take in part of the neighbours' states, so its weight in the filled states can be too high.", "These states are calculated without spin–orbit coupling, which would split Ba 5p.", "The remaining notes are on the crystal's structure and ground state.", "r²SCAN can choose the wrong magnetic order, or give one to a crystal that really has none."], "caution": "The crystal's structure or ground state is in some doubt; see the notes after the results.", "structure": {"cell": {"a": 5.654, "b": 10.05, "c": 9.727, "beta": 92.89}, "sites": [["Ag", "4e", 0.1943, 0.1103, 0.3166], ["Ba", "4e", 0.264, 0.6795, 0.4966], ["Zn", "4e", 0.3083, 0.1052, 0.6925], ["F", "4e", 0.019, 0.2145, 0.7532], ["F", "4e", 0.1007, 0.0382, 0.1251], ["F", "4e", 0.1326, 0.5516, 0.1183], ["F", "4e", 0.2568, 0.2007, 0.5101], ["F", "4e", 0.3701, 0.5622, 0.8783], ["F", "4e", 0.3992, 0.0389, 0.8718], ["F", "4e", 0.4915, 0.2148, 0.2541]], "relaxed_in": "r²SCAN", "starting_structure": "a calculated one from the Materials Project"}, "values": {"filled_shells": {"Ag 4d": {"electrons_per_atom": 8.9, "centre_eV": -3.6, "lower_mark_eV": -5.6, "upper_mark_eV": -0.8}, "Ba 5p": {"electrons_per_atom": 6.0, "centre_eV": -9.3, "lower_mark_eV": -9.4, "upper_mark_eV": -8.5}, "Zn 3d": {"electrons_per_atom": 9.9, "centre_eV": -3.02, "lower_mark_eV": -4.5, "upper_mark_eV": -0.8}, "F 2p": {"electrons_per_atom": 5.7, "centre_eV": -2.47, "lower_mark_eV": -4.7, "upper_mark_eV": -0.8}}, "shares_within_0.3_eV_of_the_valence_band_top_percent": {"F 2p": 61, "Ag 4d": 20, "Zn 3d": 17, "the rest": 2}, "shares_within_0.3_eV_of_the_conduction_band_bottom_percent": {"F 2p": 49, "Ag 4d": 47, "Zn 3d": 1, "Ba 5d": 1, "the rest": 2}, "shares_of_the_highest_filled_state_percent": {"F 2p": 61, "Ag 4d": 21, "Zn 3d": 16, "the rest": 1}, "shares_of_the_lowest_empty_state_percent": {"Ag 4d": 48, "F 2p": 48, "Zn 3d": 1, "the rest": 3}}, "ground_state": {"method": "r²SCAN", "program": "our DFT code", "energy_above_hull_meV_per_atom": 22, "magnetic_order": "antiferromagnetic"}, "notes_on_the_results": {"notes": ["The highest energy at which Ba 5p holds most of the states is −9.15 eV, and the next band begins 3.10 eV above that.", "The remaining notes are on the crystal's structure and ground state.", "Without a U, the gap in r²SCAN of a compound with moments on an open d shell can be several times too narrow."]}, "run_times": {"this_property": ["Our DFT code, r²SCAN single point with density of states, 2 runs (40 atoms, 45 k-points, 360-point k-mesh for the density of states, spin-polarised): 13 to 14 min each on 16 vCPUs (AMD EPYC).", "Of these, the runs added for the analysis of the shells (methods run: r²SCAN) used 3.7 vCPU-hours.", "Of these, the runs added for the analysis of the band edges (methods run: r²SCAN) used 3.5 vCPU-hours.", "A calculation may also rest on runs that weren't added for it."]}}